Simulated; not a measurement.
{"formula": "W3MoSe2S6", "space_group": "P3m1", "property": "lattice thermal conductivity", "of": {"temperature_K": 600}, "method": {"name": "the phonons' Boltzmann equation with three-phonon, four-phonon and isotope scattering, and wave-like tunnelling between branches, on forces from r²SCAN+rVV10", "program": "The DFT code, phono3py 4.13 and FourPhonon 1.3, with our own scripts for the force constants", "known_error": "In our test of r²SCAN+rVV10 near 300 K on 14 crystals of layers or chains, and none of molecules, it was typically a factor of 1.4 from the measured value, and mostly too high."}, "notes": ["W and Mo are ordered here on sites with like surroundings, over which a real sample may mix them at random. The conductivity is the ordered model's. Scattering by disorder is left out, so the disordered alloy's may be several times lower, above all where it mixes unlike masses.", "The conductivity is a mean over directions, for the perfect lattice as it is at 0 K, whether or not that survives to this temperature.", "The force constants were fitted to the forces in 118 randomly displaced supercells, with Born charges found by perturbation theory with r²SCAN.", "Across weak bonds the value is the least sure: in three layered crystals, other random supercells moved it by 11 to 24%, and the ratio of the best direction to the worst by up to 37%.", "The strongest bonds set the cubic forces' share, which says little of a loosely held atom.", "The carriers' medians are weighted by the heat that each mode carries, and that of the free path needn't be the product of the other two. These medians follow whichever modes still carry the heat, so more scattering can raise them.", "The carriers' speed along a direction is only its part that way, and the figures that name no direction are of the mean.", "Branches are counted from the lowest at each wavevector.", "The phonons' mesh has 675 wavevectors, and a listed mode's share of the heat is that of all its equivalent wavevectors together. The modes nearest Γ also stand for the longer waves that the mesh misses, so their shares, and those of the lowest frequencies, depend on the mesh.", "The grains' walls are taken to scatter every phonon. The values by axis within one grain include tunnelling.", "An element's sites are numbered in the order in which the structure lists them.", "Wavevectors q are in the reciprocal axes of the conventional cell.", "The values leave out spin–orbit coupling.", "The remaining notes are on the crystal's structure and ground state.", "With spin–orbit coupling a gap in r²SCAN+rVV10 is usually too narrow, so it needn't be nearer the real one than the gap without."], "caution": "Some of these results are doubtful; see the notes after them.", "structure": {"cell": {"a": 3.202, "c": 25.288}, "sites": [["W", "1a", 0, 0, 0], ["W", "1a", 0, 0, 0.4993], ["W", "1b", "1/3", "2/3", 0.7454], ["Mo", "1b", "1/3", "2/3", 0.2539], ["Se", "1b", "1/3", "2/3", 0.0673], ["Se", "1b", "1/3", "2/3", 0.9327], ["S", "1a", 0, 0, 0.1927], ["S", "1a", 0, 0, 0.315], ["S", "1a", 0, 0, 0.684], ["S", "1a", 0, 0, 0.8068], ["S", "1b", "1/3", "2/3", 0.438], ["S", "1b", "1/3", "2/3", 0.5607]], "relaxed_in": "r²SCAN+rVV10", "starting_structure": "a calculated one from the Alexandria database"}, "values": {"conductivity_W_per_m_K": 41, "conductivity_by_axis_W_per_m_K": {"a": 61, "b": 61, "c": 0.43}, "isotopically_pure_conductivity_W_per_m_K": 45, "conductivity_in_100_nm_grains_W_per_m_K": 19, "conductivity_by_axis_within_one_100_nm_grain_W_per_m_K": {"a": 28, "b": 28, "c": 0.21}, "frequency_below_which_heat_is_carried_in_100_nm_grains_cm-1": {"50%": 108, "90%": 159}, "percent_of_heat_by_the_lowest_three_branches_in_100_nm_grains": 22, "lattice_thermal_diffusivity_mm2_per_s": 19, "isochoric_heat_capacity_MJ_per_m3_K": 2.13, "heat_carriers": {"median_free_path_nm": 140, "median_speed_km_per_s": 2.9, "median_lifetime_ps": 29, "percent_of_heat_capacity_that_carries_half_the_heat": 5.1}, "heat_carriers_along_the_best_direction": {"median_speed_km_per_s": 2.5, "median_lifetime_ps": 28, "percent_of_heat_capacity_that_carries_half_the_heat": 3.1}, "heat_carriers_along_the_worst_direction": {"median_speed_km_per_s": 1.4, "median_lifetime_ps": 92, "percent_of_heat_capacity_that_carries_half_the_heat": 0.03}, "frequency_below_which_heat_is_carried_cm-1": {"50%": 102, "90%": 147}, "percent_of_heat_by_frequency_cm-1": {"0 to 60": 18, "60 to 80": 14, "80 to 100": 16, "100 to 120": 20, "120 to 140": 19, "140 to 160": 7, "160 to 180": 3, "over 180": 3}, "percent_of_heat_by_branch": {"1": 5, "2": 6, "3": 8, "4": 7, "5": 7, "6": 9, "7 to 36": 56}, "modes_that_carry_the_most_heat": [{"branch": 11, "at": "q = (1/15, 1/15, 1/3)", "equivalent_wavevectors": 12, "frequency_cm-1": 78, "speed_km_per_s": 4.6, "lifetime_ps": 32, "percent_of_heat": 1.1}, {"branch": 10, "at": "q = (1/15, 1/15, 1/3)", "equivalent_wavevectors": 12, "frequency_cm-1": 76, "speed_km_per_s": 4.7, "lifetime_ps": 26, "percent_of_heat": 1.0}, {"branch": 10, "at": "q = (2/15, 1/15, 1/3)", "equivalent_wavevectors": 12, "frequency_cm-1": 108, "speed_km_per_s": 3.9, "lifetime_ps": 38, "percent_of_heat": 0.8}, {"branch": 10, "at": "q = (2/15, 1/15, 0)", "equivalent_wavevectors": 12, "frequency_cm-1": 108, "speed_km_per_s": 3.9, "lifetime_ps": 38, "percent_of_heat": 0.8}, {"branch": 10, "at": "q = (1/15, 2/15, 1/3)", "equivalent_wavevectors": 12, "frequency_cm-1": 108, "speed_km_per_s": 3.9, "lifetime_ps": 38, "percent_of_heat": 0.8}, {"branch": 8, "at": "q = (1/15, 0, 0)", "equivalent_wavevectors": 6, "frequency_cm-1": 42, "speed_km_per_s": 4.3, "lifetime_ps": 40, "percent_of_heat": 0.8}, {"branch": 11, "at": "q = (2/15, 1/15, 1/3)", "equivalent_wavevectors": 12, "frequency_cm-1": 109, "speed_km_per_s": 3.8, "lifetime_ps": 35, "percent_of_heat": 0.8}, {"branch": 11, "at": "q = (1/15, 2/15, 1/3)", "equivalent_wavevectors": 12, "frequency_cm-1": 109, "speed_km_per_s": 3.8, "lifetime_ps": 35, "percent_of_heat": 0.8}], "heat_capacity_weighted_anharmonic_linewidth_percent_of_frequency": 0.4, "cubic_forces_at_classical_thermal_displacements_percent_of_harmonic": 17, "four_phonon_percent_of_heat_carrying_phonons_scattering": 7, "tunnelling_percent_of_conductivity": 0}, "ground_state": {"method": "r²SCAN+rVV10", "program": "dft", "energy_above_hull_meV_per_atom": 26, "magnetic_order": "none"}, "notes_on_the_results": {"notes": ["The conductivity would be 16% higher without four-phonon scattering, and 33% lower in the relaxation-time approximation.", "Our own correction for the longest sound waves, which phono3py's mesh samples poorly, gives 2% of the conductivity.", "By the fitted force constants, the lowest optical mode at Γ is 16 cm⁻¹, moving the atoms mostly perpendicular to c, with 64% of its kinetic energy on W (35% on W2 and 28% on W1), 24% on Se (12% on Se1 and 12% on Se2) and 13% on S; and the lowest mode of the waves that double the cell, at A, is 9 cm⁻¹, moving the atoms mostly perpendicular to c, with 58% of its kinetic energy on W (32% on W1 and 24% on W3), 27% on Se (14% on Se2 and 13% on Se1) and 12% on S. Under 40 cm⁻¹ the fit can be off by tens of cm⁻¹, and can hide a weak instability. A mode can be low because its atoms are heavy, so these shares needn't show which atom is held most loosely.", "In its harmonic spectrum, by frozen waves, a mode at Γ or on the zone's boundary is too soft, beside the calculation's noise, to be sure of its frequency or that it's real.", "The remaining notes are on the crystal's structure and ground state.", "At its size, the gap in r²SCAN+rVV10 is typically 20 to 40% too narrow, by our tests, and can be under half the real one."]}, "run_times": {"this_property": ["Drawing of randomly displaced supercells: 2 s on 4 vCPUs (Intel Xeon).", "r²SCAN+rVV10 single point, 122 runs: from 7 s (36 atoms, 10 k-points) to 27 s (60 atoms, 6 k-points) on 16 vCPUs, summing to 26 min.", "r²SCAN DFPT permittivity and Born charges with their ground state (12 atoms, 144 k-points, further k-points of its own for the field's response): 23 s on 16 vCPUs (AMD EPYC).", "phono3py and FourPhonon, phonon Boltzmann transport with three-phonon scattering and randomly sampled four-phonon processes, after a fit of force constants to given forces (12 atoms, 675 three-phonon q-points): 6.2 min on 16 vCPUs (AMD EPYC).", "Together these used 8.7 vCPU-hours."]}}